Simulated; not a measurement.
{"formula": "CoNiCu2", "space_group": "R3m", "property": "magnetic ground state among collinear orders", "method": {"name": "r²SCAN", "program": "dft", "known_error": "On metals of V to Ni other than oxides and halides in our tests, it told rightly whether a magnet has a net moment or is an antiferromagnet in 82 of 96, made strong magnets' net moments 14% too large on average, and gave moments to 13 of 22 that have no magnetic order. Its competing phases and elements may have used any of our builds. Put on one zero, their energies agreed within 0.13 meV per atom in nine of ten, but about one magnetic run in fifty ended in another state."}, "notes": ["The moments are spins alone, and a site's is that within a sphere whose radius is about 0.4 of its atom's shortest bond.", "Moments that are too large can reverse the polarisation's sign, as they do in iron.", "r²SCAN puts the magnetic metals Cr, Fe and Co too low in energy beside many of their compounds, so one that has been made can seem unstable, most of all where that element is among its competing phases.", "In our tests r²SCAN made most magnetic metals' net moments too large, a few by over half. A weak moment can be several times too large, and even a large one may not be real."], "caution": "Some of these results are doubtful; see the notes after them.", "values": {"magnetic_order": "ferromagnetic", "kind_of_order_is_decided_in_this_method": false, "net_moment_μB_per_formula_unit": 2.47, "magnetisation_T": 0.65, "site_moments_μB": {"Co": 1.98, "Ni": 0.68}, "spin_polarisation_at_fermi_level_percent": -51, "list_of_orders": [{"order": "parallel spins", "energy_meV_per_magnetic_atom": 0}, {"order": "spins opposed in none of the Co–Co pairs at 2.49 Å and all at 8.38 Å", "energy_meV_per_magnetic_atom": 0.9}, {"order": "spins opposed in 1/3 of the Co–Co pairs at 2.49 Å and 5/6 at 8.38 Å", "energy_meV_per_magnetic_atom": 95}, {"order": "spins opposed in 1/3 of the Co–Co pairs at 2.49 Å and 1/6 at 8.38 Å", "energy_meV_per_magnetic_atom": 96}]}, "structure": {"cell": {"a": 2.486, "c": 24.808}, "sites": [["Co", "3a", 0, 0, 0], ["Ni", "3a", 0, 0, 0.2528], ["Cu", "3a", 0, 0, 0.5027], ["Cu", "3a", 0, 0, 0.7517]], "relaxed_in": "r²SCAN", "starting_structure": "a calculated one from the Alexandria database"}, "ground_state": {"method": "r²SCAN", "program": "dft", "energy_above_hull_meV_per_atom": 64}, "notes_on_the_results": {"notes": ["By their coarse meshes of k-points, the list's energies can be several meV off.", "The polarisation is averaged over about 0.1 eV, and is negative since it favours the minority spin.", "The magnetic order is undecided, since the lowest states are too close to rank with confidence. One of them has opposed spins and no net moment, and the values are for another.", "This is the lowest state found from nine collinear starts. The list's distances and energies, per Co or Ni atom, are from rougher runs with fewer k-points, on the structure relaxed from parallel spins. With the two compared states relaxed and with the full k-points, the best other state lies 0.6 meV per Co or Ni atom higher. The list leaves out further states, from +145 up."]}}